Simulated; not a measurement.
{"formula": "Mn2Co3Ge", "space_group": "P-3m1", "property": "phonon-limited electrical resistivity", "method": {"name": "Harmonic phonons and their coupling to each spin's electrons by linear response in PBEsol, without spin–orbit coupling, and then the Boltzmann equation with the spins held in the ground state's order, whose result our own script scales to the converged plasma energies", "program": "dft", "known_error": "It leaves out magnons and disorder of the spins, and in our tests it gave 0.24 to 0.79 times the measured resistivities of seven magnets that are ordered at 300 K, and Fe's current a polarisation of 21%, against 77% measured in a film (arXiv:2412.20531)."}, "notes": ["The mesh of phonons stands for a supercell 12 Å wide.", "The resistivity that is given without an axis is the inverse of the conductivity's mean over directions, any mean free path is a mean too, and each plasma energy a root mean square.", "The current is shared between the spins by Ziman's formula, as if only phonons scattered, and no collision flipped a spin.", "Magnons and disorder of the spins are left out. They add to the resistivity and mix the two spins' currents, the more so the nearer the ordering temperature is, which isn't calculated here.", "A magnet's phonons are interpolated plainly, with no correction from the mesh for the Fermi surface, which can put λ a fifth or more off.", "These numbers are for spins that are held in order, which can itself make directions differ. If the real crystal orders only below 300 K, or not at all, then at 300 K its current isn't polarised, and any disordered moments may scatter more than the phonons do.", "It's in PBEsol since we don't run r²SCAN's linear response on magnets.", "The remaining notes are on the crystal's structure and ground state.", "r²SCAN puts the magnetic metals Cr, Fe and Co too low in energy beside many of their compounds, so one that has been made can seem unstable, most of all where that element is among its competing phases.", "r²SCAN can give a metal moments that are too large, or that the real one lacks, and can choose the wrong order.", "r²SCAN's large moments on Mn made several metals' volumes over 5% too large in our tests."], "caution": "Some of these results are doubtful; see the notes after them.", "values": {"resistivity_300K_microohm_cm": 31, "resistivity_by_axis_300K_microohm_cm": {"a": 32, "c": 29}, "current_weighted_mean_free_path_300K_nm": 7.6, "currents_spin_polarisation_towards_the_majority_percent": 100, "carriers_by_spin": {"majority": {"plasma_energy_eV": 2.8, "states_at_fermi_level_per_eV_per_atom": 0.42, "electron_phonon_coupling_lambda": 0.21, "transport_electron_phonon_coupling": 0.21}, "minority": {"has_next_to_no_states_at_fermi_level": true}}}, "structure": {"cell": {"a": 4.018, "c": 9.855}, "sites": [["Mn", "1a", 0, 0, 0], ["Mn", "1b", 0, 0, 0.5], ["Mn", "2d", "1/3", "2/3", 0.1659], ["Co", "2c", 0, 0, 0.2511], ["Co", "2d", "1/3", "2/3", 0.418], ["Co", "2d", "1/3", "2/3", 0.9163], ["Ge", "2d", "1/3", "2/3", 0.6671]], "relaxed_in": "r²SCAN", "starting_structure": "a guess, made by putting other elements into another crystal's structure, and relaxing or resizing it with learned potentials"}, "ground_state": {"method": "r²SCAN", "program": "dft", "energy_above_hull_meV_per_atom": 19, "magnetic_order": "ferromagnetic"}, "notes_on_the_results": {"notes": ["The values aren't for the structure given, but for the one to which it relaxes again in PBEsol, where its volume is 2.1% smaller. The moments within its atoms' spheres are 5% below the ground state's, and its net moment is 9.00 μB per formula unit, against the ground state's 9.02.", "Any mean free path isn't scaled to the converged plasma energies, and its convergence wasn't checked. With an eighth of the points on the mesh for the Fermi surface, the resistivity differs by up to 2%. For any spin that carries much of the current, the full mesh's density of states is within 3% of the converged one. The phonons' own mesh wasn't refined. The phonons were calculated directly at none of the wavevectors that would double the primitive cell, so an instability there could be missed."]}, "run_times": {"this_property": ["PBEsol single point, 2 runs (12 atoms, spin-polarised): 11 s (72 k-points) and 40 s (735 k-points) on 4 vCPUs (Intel Xeon).", "PBEsol relaxation (12 atoms, 243 k-points, spin-polarised, 5 steps): 14 s on 16 vCPUs (Intel Xeon).", "PBEsol DFPT electron–phonon coupling with its ground state and Boltzmann resistivity (12 atoms, 243 k-points, 9-point q-mesh, 4,608-point fine k- and q-mesh, spin-polarised): 86 min on 60 vCPUs (Intel Xeon).", "Together these used 86 vCPU-hours."]}}